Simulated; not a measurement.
{"formula": "SrLa3Ge8", "space_group": "P-4m2", "property": "relaxed structure and formation energy", "method": {"name": "r²SCAN", "program": "dft", "known_error": "On alloys and other crystals with few anions or none in our tests, it missed measured formation enthalpies by 0.05 eV per atom and volumes by 1.5% on average. Its competing phases and elements may have used any of our builds. Put on one zero, their energies agreed within 0.13 meV per atom in nine of ten, but about one magnetic run in fifty ended in another state."}, "notes": ["The hull is built from a list of measured and predicted phases of these elements, in the same method. Most of those were relaxed by a learned potential and then loosely by DFT, which in a few left the potential's cell as it was.", "The states at the Fermi level are averaged over about 0.1 eV.", "A label such as La1 counts that element's sites, in the structure's order.", "The formation energy is relative to fcc Sr (ferromagnetic in r²SCAN, unlike the real metal; the moments lower that metal by about 8 meV per Sr atom), double hcp La and diamond Ge.", "Our list of phases has no other structure of this formula, so none was compared."], "structure": {"cell": {"a": 4.425, "c": 14.985}, "sites": [["Sr", "1a", 0, 0, 0], ["La", "1c", 0.5, 0.5, 0.5], ["La", "2g", 0, 0.5, 0.2516], ["Ge", "2e", 0, 0, 0.4173], ["Ge", "2f", 0.5, 0.5, 0.0857], ["Ge", "2g", 0, 0.5, 0.6643], ["Ge", "2g", 0, 0.5, 0.8287]], "relaxed_in": "r²SCAN", "before_relaxation": {"source": "a calculated one, made by putting other elements into a structure from the Materials Project or the Crystallography Open Database and relaxing it with the learned potential PET-OMat", "space_group": "P-4m2", "cell": {"a": 4.329, "c": 15.934}, "sites": [["Sr", "1a", 0, 0, 0], ["La", "1c", 0.5, 0.5, 0.5], ["La", "2g", 0, 0.5, 0.2541], ["Ge", "2e", 0, 0, 0.4191], ["Ge", "2f", 0.5, 0.5, 0.0879], ["Ge", "2g", 0, 0.5, 0.6653], ["Ge", "2g", 0, 0.5, 0.8257]]}}, "values": {"formation_energy_eV_per_atom": -0.69, "energy_above_hull_meV_per_atom": 26, "cohesive_energy_eV_per_atom": 4.41, "band_gap_eV": 0.0, "states_at_fermi_level_per_eV_per_atom": 0.45, "unenhanced_sommerfeld_coefficient_mJ_per_K2_per_mol_of_atoms": 1.07, "density_g_per_cm3": 6.14, "volume_Å3_per_atom": 24.45, "magnetic_order": "none", "dimensions_of_bonding": 3, "is_polar": false, "nearest_neighbours_Å": {"Ge–Ge": 2.46, "La–Ge": 3.31, "Sr–Ge": 3.38}, "neighbours": {"Sr": "12 Ge (8 at 3.38 and 4 at 3.39 Å)", "La1 and La2": "12 Ge at 3.31 to 3.37 Å", "Ge1 and Ge3": "3 Ge at 2.46 to 2.53 Å and 6 La at 3.31 to 3.37 Å", "Ge2": "3 Ge (2 at 2.56 and 1 at 2.57 Å), 2 La at 3.33 Å and 4 Sr at 3.38 Å", "Ge4": "3 Ge (1 at 2.46 and 2 at 2.56 Å), 4 La at 3.35 Å and 2 Sr at 3.39 Å"}, "lowest_mixture_of_other_formulas": [{"formula": "La6Ge11", "space_group": "P2_1/c", "share_of_atoms": 0.708, "formation_energy_eV_per_atom": -0.808, "structure_is_from": "the Materials Project"}, {"formula": "SrGe2", "space_group": "P-3m1", "share_of_atoms": 0.25, "formation_energy_eV_per_atom": -0.572, "structure_is_from": "the Materials Project"}, {"formula": "Ge", "share_of_atoms": 0.042}], "energy_above_that_mixture_meV_per_atom": 26}, "notes_on_the_results": {"notes": ["DFT reaches this structure both by itself and after a learned potential has taken the relaxation's first steps. No distortion of lower symmetry was looked for, except any that an order of spins or orbitals brings, so the crystal may be unstable against one.", "No lower state came from starting with parallel or opposed spins."]}, "run_times": {"relaxation_and_ground_state": ["The learned potential PET-MAD, first guess at the structure, which DFT may not use (12 atoms): 14 s on 4 vCPUs (AMD EPYC).", "r²SCAN single point, 7 runs (12 atoms): from 16 s (128 k-points, light settings) to 33 s (128 k-points, spin-polarised, light settings) on 4 vCPUs (AMD EPYC), summing to 2.9 min.", "r²SCAN single point, 4 runs (24 atoms, 64 k-points, spin-polarised, light settings): 20 to 25 s each on 16 vCPUs (AMD EPYC), summing to 92 s.", "r²SCAN relaxation, 2 runs (12 atoms): 24 s (144 k-points, 9 steps) and 31 s (288 k-points, 7 steps) on 16 vCPUs (AMD EPYC).", "r²SCAN relaxation (12 atoms, 50 k-points, 6 steps): 40 s on 4 vCPUs (AMD EPYC).", "r²SCAN single point with band energies (12 atoms, 243 k-points, bands at 102 k-points): 20 s on 16 vCPUs (AMD EPYC).", "Together these used 60 vCPU-minutes."]}}